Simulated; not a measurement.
{"formula": "ThSb", "space_group": "Fm-3m", "property": "surface energy and work function", "of": {"face": "(1 1 1)", "termination": "half a plane of Sb, with Th at 1.83 Å beneath it as cut"}, "method": {"name": "r²SCAN+rVV10 on a slab", "program": "dft", "known_error": "In our r²SCAN tests, work functions were 0.2 eV too low on average and up to 0.7 (37 faces of 16 crystals), and five elements' mean surface energies within 21% of measurement; compounds' are untested."}, "notes": ["The surface stress is rough: in our test on one face of a metal, it went from 0.8 to 1.9 N/m with the mesh and the thickness.", "The cut leaves half of one plane on each side, and a face that ends in a whole plane can have very different values.", "The cut breaks 17.2 Th–Sb (3.18 Å) bonds per nm², for the two new faces together.", "The slab is bare and stoichiometric. A learned potential (PET-OMat) chose its cut and starting positions, from which r²SCAN+rVV10 relaxed it. A reconstruction may have been missed, and no other thickness was tried.", "The values leave out spin–orbit coupling."], "values": {"surface_energy_J_per_m2": 1.61, "work_function_eV": 4.55, "tensile_surface_stress_averaged_over_directions_N_per_m": 1.3, "outer_atoms_move_out_from_slab_middle_A": {"Sb": -0.07}}, "structure": {"cell": {"a": 6.351}, "sites": [["Th", "4a", 0, 0, 0], ["Sb", "4b", 0.5, 0.5, 0.5]], "relaxed_in": "r²SCAN+rVV10", "starting_structure": "a measured one from the Crystallography Open Database", "slab": {"atoms": 16, "thickness_A": 14.7, "surface_cell": {"a": 4.49, "b": 7.78, "gamma": 90.0}}}, "ground_state": {"method": "r²SCAN+rVV10", "program": "dft", "energy_above_hull_meV_per_atom": 0, "magnetic_order": "none"}, "notes_on_the_results": {"notes": ["Another cut of this face gives 1.65 J/m²."]}, "run_times": {"this_property": ["The learned potential PET-OMat, first guess at the structure, which DFT may not use (2 atoms): 11 s on 4 vCPUs (AMD EPYC).", "The learned potential PET-OMat, screening and relaxations of candidate slabs, 3 runs (at most 112 atoms): from 17 s (1 face) to 57 s (8 faces) on 16 vCPUs (AMD EPYC), summing to 96 s.", "r²SCAN+rVV10 relaxation in a fixed cell (10 atoms, 81 k-points, cell with vacuum, 4 steps): 29 s on 4 vCPUs (Intel Xeon).", "r²SCAN+rVV10 relaxation in a fixed cell, 4 runs (cell with vacuum): from 33 s (14 atoms, 54 k-points, 5 steps) to 2.3 min (28 atoms, 30 k-points, 6 steps) on 16 vCPUs (Intel Xeon), summing to 4.7 min.", "r²SCAN+rVV10 single point, 5 runs: from 15 s (2 atoms, 3,549 k-points) to 2.1 min (4 atoms, 1,638 k-points) on 4 vCPUs, summing to 5.5 min.", "r²SCAN+rVV10 single point, 4 runs (cell with vacuum): from 32 s (16 atoms, 91 k-points) to 1.9 min (28 atoms, 63 k-points) on 16 vCPUs (Intel Xeon), summing to 3.6 min.", "Together these used 3.1 vCPU-hours.", "These runs were for 5 cuts of its faces together."]}}